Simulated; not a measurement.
{"formula": "SrPbMo2O8", "space_group": "I-4m2", "property": "spin–orbit splittings at the band edges", "method": {"name": "r²SCAN with spin–orbit coupling", "program": "dft", "known_error": "In our tests on 11 semiconductors with no atom heavier than tellurium, r²SCAN's split-off energies were typically 5% under the measured ones (in Carrier and Wei, arXiv:cond-mat/0403409), while its gaps are usually too narrow, and its spin splittings have had only one test against measurement (Sakano et al., arXiv:1205.3005)."}, "notes": ["The bands, and so the gap, were made self-consistent with spin–orbit coupling, with no atom moved.", "Coordinates of k are in the reciprocal axes of the conventional cell.", "The remaining notes are on the crystal's structure and ground state.", "In a wide-gap oxide of Ti, V, Nb, Ta, Mo or W, the gap in r²SCAN is typically 0 to 15% below the measured edge of absorption, by our tests."], "values": {"r²SCAN_gap_without_the_coupling_eV": 3.96, "r²SCAN_gap_with_the_coupling_eV": 3.87, "valence_top_at": "zone-boundary point k = (1, 0, 0)", "conduction_bottom_at": "near k = (0.09, 0.08, 0.58)", "valence_spin_splitting_meV": 0, "valence_spin_splitting_coefficient_α_eV_Å": "under 0.05", "conduction_spin_splitting_meV": 60}, "structure": {"cell": {"a": 7.701, "c": 6.863}, "sites": [["Sr", "2a", 0, 0, 0], ["Pb", "2c", 0, 0.5, 0.25], ["Mo", "2b", 0, 0, 0.5], ["Mo", "2d", 0, 0.5, 0.75], ["O", "8i", 0.18, 0, 0.6599], ["O", "8i", 0.3184, 0, 0.0921]], "relaxed_in": "r²SCAN", "starting_structure": "a calculated one from the Alexandria database"}, "ground_state": {"method": "r²SCAN", "program": "dft", "energy_above_hull_meV_per_atom": 41, "magnetic_order": "none"}, "notes_on_the_results": {"notes": ["Without the coupling, neither edge is a threefold level that lies clear of the other bands, so no split-off energy is given.", "Spins at the valence edge: the band's two branches lie within 1 meV of each other. Near the zone-boundary point k = (1, 0, 0) they have no splitting that is linear in k, or one with a coefficient under 0.05 eV Å. The fit gives about 0.030, which is too small to be resolved here.", "Spins at the conduction edge: the band's two branches lie 60 meV apart. The edge is a valley away from the k-points at which time reversal makes them meet, so it has no linear coefficient."]}, "run_times": {"this_property": ["r²SCAN+SOC single point with band energies (12 atoms, 45 k-points, with a search for the band edges over many further k-points): 14 s on 16 vCPUs (AMD EPYC)."]}}